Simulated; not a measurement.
{"formula": "BaIn4Se7", "space_group": "Pmn2_1", "property": "band gap", "method": {"name": "HSE06, without phonons or spin–orbit coupling, but for the values that name the coupling", "program": "dft", "known_error": "In our tests on 150 semiconductors to which it gave 1 to 4 eV, HSE06 missed the measured gap by 0.3 eV on average, and was up to about 1 eV too narrow in ionic ones."}, "notes": ["HSE06's band edges were sought on its k-mesh, at points where the ground state's bands lie at or near their edges, and where its own levels pointed to a narrower gap. So a place that symmetry doesn't fix is usually taken from those bands, and is only rough.", "Coordinates of k are in the reciprocal axes of the conventional cell."], "values": {"band_gap_eV": 2.07, "gap_type": "indirect, but nearly direct", "valence_top_at": "near k = (0.33, 0, 0)", "conduction_bottom_at": "Γ", "least_direct_gap_eV": 2.08, "least_direct_gap_at": "Γ", "band_gap_with_spin_orbit_eV": 2.03}, "structure": {"cell": {"a": 16.298, "b": 6.844, "c": 6.39}, "sites": [["Ba", "2a", 0, 0.1301, 0], ["In", "4b", 0.1191, 0.6643, 0.3663], ["In", "4b", 0.2485, 0.1834, 0.3778], ["Se", "2a", 0, 0.8841, 0.4856], ["Se", "4b", 0.1052, 0.3043, 0.4721], ["Se", "4b", 0.1078, 0.694, 0.9623], ["Se", "4b", 0.2357, 0.1926, 0.9638]], "relaxed_in": "r²SCAN+rVV10", "starting_structure": "a calculated one from the Alexandria database"}, "ground_state": {"method": "r²SCAN+rVV10", "program": "dft", "energy_above_hull_meV_per_atom": 34, "band_gap_eV": 1.65, "magnetic_order": "none"}, "notes_on_the_results": {"notes": ["At their nearest, the two edges' k-points lie 0.13 Å⁻¹ apart.", "The gap with spin–orbit coupling is HSE06's, less the 0.04 eV that the coupling takes from the gap in r²SCAN on this structure."]}, "run_times": {"this_property": ["HSE06 single point with band energies (24 atoms, 18 k-points, bands at 6 k-points): 50 s on 32 vCPUs (AMD EPYC).", "r²SCAN single point, 2 runs (24 atoms): 20 s (18 k-points) and 1.8 min (60 k-points) on 4 vCPUs.", "r²SCAN single point with band energies, 3 runs (24 atoms, 18 k-points): from 26 s (bands at 7 k-points) to 2.0 min (bands at 36 k-points) on 4 vCPUs, summing to 3.3 min.", "r²SCAN+SOC single point with band energies (24 atoms, 18 k-points, with a search for the band edges over many further k-points): 4.8 min on 16 vCPUs (AMD EPYC).", "Together these used 2.1 vCPU-hours.", "Of these, the runs added for a study of the band edges with spin–orbit coupling (methods run: r²SCAN, r²SCAN+SOC) used 98 vCPU-minutes.", "A calculation may also rest on runs that weren't added for it."]}}